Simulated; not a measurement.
{"formula": "CdO", "space_group": "F-43m", "property": "Seebeck coefficient against doping and temperature", "of": {"carriers": "holes"}, "method": {"name": "Boltzmann equation at a constant relaxation time, on r²SCAN's bands with spin–orbit coupling", "program": "The DFT code and BoltzTraP2 26.3.1", "known_error": "In our tests on six undoped semimetals at 300 K, it had the wrong sign in four, and missed the measured coefficients by 9 to 177 μV/K. In later tests with the DFT code on ScAs and WSi₂, whose bands overlap by over 1 eV, it had the right signs, and missed their small coefficients by up to 7 μV/K. In our tests on 18 doped crystals with gaps under 1 eV in r²SCAN, it missed 76 measured coefficients by 24 μV/K in the median, and nine in ten by under 100."}, "notes": ["BoltzTraP2 interpolated the bands from 94 k-points that symmetry leaves distinct, and misses further points near the edges by about 2 meV.", "The undoped values hang on the gap, and the coefficient above all on the assumption that electrons and holes have the same relaxation time.", "Each mass is that of one parabolic band with as many holes and the same conductivity or Seebeck coefficient. Those are of the holes alone, and count the undoped crystal's own among them.", "While one sign of carrier conducts, the coefficient depends on how the relaxation time changes with energy, and not on its length. The second set of values has scattering in proportion to the density of states, which in doped crystals missed measurements by more, nearly always falling short, and sometimes had the wrong sign.", "Doping only moves the Fermi level in the static crystal's bands, which is crude at 10²¹ per cm³. Phonon drag and polarons are left out, and whether the crystal can be so doped or so heated isn't calculated.", "The remaining notes are on the crystal's structure and ground state.", "The gap of an oxide of Zn, Cd, In or tetravalent Sn in r²SCAN is often half the real one."], "caution": "Some of these results are doubtful; see the notes after them.", "structure": {"cell": {"a": 5.072}, "sites": [["Cd", "4a", 0, 0, 0], ["O", "4c", 0.25, 0.25, 0.25]], "relaxed_in": "r²SCAN", "starting_structure": "a calculated one from the Open Quantum Materials Database"}, "values": {"net_doping_per_cm3": [1e+18, 1e+19, 1e+20, 1e+21], "seebeck_coefficient_microvolt_per_K": {"300 K": [-71, 154, 265, 110], "600 K": [-74, -28, 264, 180], "900 K": [-66, -49, 156, 222]}, "seebeck_coefficient_with_scattering_by_density_of_states_microvolt_per_K": {"300 K": [-29, -95, -232, 38], "600 K": [-20, -28, -94, -152], "900 K": [-23, -26, -55, -150]}, "conductivity_over_relaxation_time_1e18_per_ohm_m_s": {"300 K": [0.38, 0.29, 1.5, 16], "600 K": [1.6, 1.3, 1.9, 16], "900 K": [3.4, 3.1, 2.9, 16]}, "undoped_seebeck_coefficient_microvolt_per_K": {"300 K": -86, "600 K": -78, "900 K": -67}, "undoped_seebeck_coefficient_with_scattering_by_density_of_states_microvolt_per_K": {"300 K": -18, "600 K": -19, "900 K": -23}, "undoped_conductivity_over_relaxation_time_1e18_per_ohm_m_s": {"300 K": 0.45, "600 K": 1.6, "900 K": 3.4}, "undoped_carriers_of_each_sign_per_cm3": {"300 K": 1.1e+18, "600 K": 7e+18, "900 K": 2e+19}, "fermi_level_below_the_valence_band_top_eV": {"300 K": [-0.09, -0.05, 0.02, 0.12], "600 K": [-0.19, -0.16, -0.06, 0.09], "900 K": [-0.27, -0.25, -0.14, 0.05]}, "conductivity_mass_in_electron_masses": {"300 K": [1.9, 1.9, 1.9, 1.8], "600 K": [1.8, 1.8, 1.8, 1.8], "900 K": [1.8, 1.8, 1.8, 1.8]}, "seebeck_mass_in_electron_masses": {"300 K": [3.7, 3.7, 3.8, 4.0], "600 K": [4.0, 4.0, 4.0, 4.0], "900 K": [4.1, 4.1, 4.1, 4.1]}, "highest_power_factor_over_relaxation_time_1e10_W_per_m_K2_s": {"300 K": 19, "600 K": 50, "900 K": 78}, "doping_at_that_power_factor_per_cm3": {"300 K": 8e+20, "600 K": 1e+21, "900 K": 1e+21}, "seebeck_coefficient_at_that_power_factor_microvolt_per_K": {"300 K": 121, "600 K": 180, "900 K": 222}, "gap_of_these_bands_eV": 0.02}, "ground_state": {"method": "r²SCAN", "program": "dft", "energy_above_hull_meV_per_atom": 93, "magnetic_order": "none"}, "notes_on_the_results": {"notes": ["The undoped crystal's own electrons and holes change the coefficient by 10 μV/K or more up to 10¹⁹ per cm³ at 300 K, up to 10²⁰ at 600 K and up to 10²⁰ at 900 K, and the second set's often at heavier doping and lower temperature too. Those values, of which some even have their sign reversed, hang on the gap, and on giving electrons and holes the same relaxation time. r²SCAN usually makes a gap too narrow. HSE06 gives these bands a gap of 0.97 eV.", "The bands have a gap of 0.02 eV, against a gap of 0.06 eV without spin–orbit coupling. A narrow gap or an overlap can change much with the method, and these results with it.", "Within 0.3 eV of their top, the valence bands have maxima at Γ (one valley) and at Γ (one valley, shared by 2 bands, 0.05 eV lower).", "The highest power factor is sought among the dopings of 10¹⁷ to 10²¹ per cm³ that give the coefficient the carriers' own sign, and leave the Fermi level within 0.5 eV of the gap. At 600 and 900 K it is still rising at one of those limits.", "The remaining notes are on the crystal's structure and ground state.", "The crystal lies 93 meV per atom above another structure of this formula, a measured one (COD 9006671) in space group Fm-3m."]}, "run_times": {"this_property": ["r²SCAN+SOC single point with band energies, 4 runs (2 atoms, 12×12×12 k-mesh): from 6 s (bands at 2 k-points) to 8 s (bands at 56 k-points) on 4 vCPUs (AMD EPYC), summing to 27 s.", "BoltzTraP2, band interpolation and Boltzmann transport (2 atoms, 8 bands, 94 irreducible k-points): 34 s on 4 vCPUs (AMD EPYC).", "BoltzTraP2, band interpolation and search for valleys (2 atoms, 8 bands, 94 irreducible k-points): 47 s on 4 vCPUs (AMD EPYC).", "Together these used 7.2 vCPU-minutes."]}}